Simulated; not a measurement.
{"formula": "Ga2AlTe3", "space_group": "C2/m", "property": "Seebeck coefficient against doping and temperature", "of": {"carriers": "holes"}, "method": {"name": "Boltzmann equation at a constant relaxation time, on r²SCAN's bands with spin–orbit coupling and without rVV10", "program": "The DFT code and BoltzTraP2 26.3.1", "known_error": "In our only tests with gaps over 1 eV in r²SCAN, on three oxides and TiCoSb, whose gaps reach 2.2 eV, it fell short of all 14 measured coefficients, typically by a third. Our checks add no k-points between the lines that a note describes, so a value can occasionally be off by several times what they show, above all where many bands cross near an edge, as in a supercell."}, "notes": ["Each mass is that of one parabolic band with as many holes and the same conductivity or Seebeck coefficient.", "The values without an axis are for grains of all orientations side by side. In so low a symmetry the axes are the conductivity's principal ones, which are found anew at each doping and temperature.", "While one sign of carrier conducts, the coefficient depends on how the relaxation time changes with energy, and not on its length. The second set of values has scattering in proportion to the density of states, which in doped crystals missed measurements by more, nearly always falling short, and sometimes had the wrong sign.", "The highest power factor is sought among the dopings of 10¹⁷ to 10²¹ per cm³ that give the coefficient the carriers' own sign, and leave the Fermi level within 0.5 eV of the gap.", "Doping only moves the Fermi level in the static crystal's bands, which is crude at 10²¹ per cm³. Phonon drag and polarons are left out, and whether the crystal can be so doped or so heated isn't calculated.", "The remaining notes are on the crystal's structure and ground state.", "The gap in r²SCAN+rVV10 is typically 20 to 30% too narrow, by our tests."], "structure": {"cell": {"a": 17.788, "b": 4.083, "c": 10.621, "beta": 106.38}, "sites": [["Ga", "4i", 0.0637, 0, 0.081], ["Ga", "4i", 0.2614, 0, 0.6909], ["Al", "4i", 0.3658, 0, 0.5793], ["Te", "4i", 0.0401, 0, 0.3223], ["Te", "4i", 0.3384, 0, 0.3226], ["Te", "4i", 0.345, 0, 0.9446]], "relaxed_in": "r²SCAN+rVV10", "starting_structure": "a calculated one from the Open Quantum Materials Database"}, "values": {"net_doping_per_cm3": [1e+18, 1e+19, 1e+20, 1e+21], "seebeck_coefficient_microvolt_per_K": {"300 K": [500, 305, 127, 27], "600 K": [584, 386, 195, 57], "900 K": [633, 436, 242, 86]}, "seebeck_coefficient_with_scattering_by_density_of_states_microvolt_per_K": {"300 K": [430, 240, 103, -7], "600 K": [542, 346, 164, 6], "900 K": [590, 393, 200, 27]}, "seebeck_coefficient_by_axis_microvolt_per_K": {"best conducting": {"300 K": [494, 299, 120, 20], "600 K": [574, 377, 185, 44], "900 K": [620, 422, 228, 68]}, "second": {"300 K": [522, 327, 146, 34], "600 K": [603, 405, 211, 67], "900 K": [650, 453, 257, 99]}, "third": {"300 K": [490, 295, 120, 40], "600 K": [594, 397, 213, 86], "900 K": [666, 470, 280, 127]}}, "conductivity_over_relaxation_time_1e18_per_ohm_m_s": {"300 K": [0.046, 0.45, 3.9, 28], "600 K": [0.038, 0.38, 3.6, 27], "900 K": [0.034, 0.34, 3.3, 25]}, "conductivity_over_relaxation_time_by_axis_1e18_per_ohm_m_s": {"best conducting": {"300 K": [0.094, 0.92, 7.7, 44], "600 K": [0.073, 0.72, 6.7, 42], "900 K": [0.062, 0.61, 5.8, 39]}, "second": {"300 K": [0.033, 0.33, 3.2, 30], "600 K": [0.032, 0.32, 3.2, 29], "900 K": [0.031, 0.31, 3.1, 28]}, "third": {"300 K": [0.011, 0.1, 0.83, 9.2], "600 K": [0.0085, 0.084, 0.79, 9.3], "900 K": [0.0084, 0.084, 0.83, 9.4]}}, "undoped_seebeck_coefficient_microvolt_per_K": {"900 K": -118}, "undoped_seebeck_coefficient_with_scattering_by_density_of_states_microvolt_per_K": {"900 K": 217}, "undoped_seebeck_coefficient_by_axis_microvolt_per_K": {"best conducting": {"900 K": -304}, "second": {"900 K": 500}, "third": {"900 K": -748}}, "undoped_conductivity_over_relaxation_time_1e18_per_ohm_m_s": {"900 K": 0.00077}, "undoped_conductivity_over_relaxation_time_by_axis_1e18_per_ohm_m_s": {"best conducting": {"900 K": 0.00089}, "second": {"900 K": 0.00085}, "third": {"900 K": 0.00057}}, "undoped_carriers_of_each_sign_per_cm3": {"900 K": 1e+16}, "fermi_level_below_the_valence_band_top_eV": {"300 K": [-0.08, -0.02, 0.06, 0.32], "600 K": [-0.23, -0.11, 0.03, 0.31], "900 K": [-0.39, -0.21, -0.02, 0.29]}, "conductivity_mass_in_electron_masses": {"300 K": [0.61, 0.62, 0.71, 1.0], "600 K": [0.74, 0.75, 0.79, 1.1], "900 K": [0.83, 0.84, 0.87, 1.1]}, "seebeck_mass_in_electron_masses": {"300 K": [1.1, 1.1, 1.0, 0.9], "600 K": [1.0, 1.0, 0.99, 0.97], "900 K": [0.99, 0.99, 0.98, 1.0]}, "highest_power_factor_over_relaxation_time_1e10_W_per_m_K2_s": {"300 K": 6.7, "600 K": 14, "900 K": 22}, "doping_at_that_power_factor_per_cm3": {"300 K": 6e+19, "600 K": 2e+20, "900 K": 3e+20}, "seebeck_coefficient_at_that_power_factor_microvolt_per_K": {"300 K": 163, "600 K": 162, "900 K": 156}, "gap_of_these_bands_eV": 1.54}, "ground_state": {"method": "r²SCAN+rVV10", "program": "dft", "energy_above_hull_meV_per_atom": 0, "magnetic_order": "none"}, "notes_on_the_results": {"notes": ["The bands have a gap of 1.54 eV, against a gap of 1.58 eV without spin–orbit coupling.", "Within 0.3 eV of their top, the valence bands have maxima at the zone-boundary point k = (1, 0, −0.5) (one valley), at a point near k = (0.77, 0, 0.06) (2 valleys, 0.03 eV lower) and at the zone-boundary point k = (1, 0, 0) (one valley, 0.17 eV lower). Here k is in the reciprocal axes of the conventional cell. Valleys with a barrier of under 15 meV between them count as one. Where two bands cross, the interpolation can make the crossing look like a valley.", "The sums count the calculated bands' states within 1.2 eV of the band edges, with BoltzTraP2's limit on the Fermi function's argument (fd._FD_XMAX) set to 60. For the second set, our script finds the mean squared velocity at each energy in bins of 0.005 meV, on up to eight randomly shifted k-meshes.", "BoltzTraP2 interpolated the bands from 1,105 k-points that symmetry leaves distinct, and misses further points near the edges by about 1 meV. The crystal's lattice planes lie up to 10.2 Å apart, so each k-point near a band edge was put on a line of 12 across the zone, at right angles to those planes. As a check, the sums were repeated with lines of half as many, and with a Fourier series that is smoother from one line to the next, each time with other random shifts. That changes the given tables of Seebeck coefficients and conductivities by 1% or less, with a coefficient's size taken as at least 86 μV/K and at most 500.", "The undoped values hang on the gap, and the coefficient above all on the assumption that electrons and holes have the same relaxation time. At 900 K the two sets disagree even in its sign, so the bands alone don't settle it. At 900 K they hold only for a perfect crystal, since a real one's defects can outnumber so few carriers. At 300 and 600 K so few carriers cross the gap that they aren't given."]}, "run_times": {"this_property": ["r²SCAN single point, 2 runs (12 atoms): 13 s (36 k-points) and 24 s (120 k-points) on 4 vCPUs (AMD EPYC).", "r²SCAN single point with band energies, 2 runs (12 atoms, 36 k-points): 11 s (bands at 64 k-points) and 16 s (bands at 50 k-points) on 16 vCPUs.", "r²SCAN single point with band energies, 2 runs (12 atoms, 36 k-points): 14 s (bands at 11 k-points) and 22 s (bands at 25 k-points) on 4 vCPUs (AMD EPYC).", "r²SCAN+SOC single point with band energies, 5 runs (12 atoms, 36 k-points): from 15 s (bands at 5 k-points) to 1.9 min (bands at 131 k-points) on 16 vCPUs, summing to 4.3 min.", "r²SCAN+SOC single point with band energies, 3 runs (12 atoms, 36 k-points): from 2.7 min to 7.8 min (both of those: bands at 212 k-points) on 16 vCPUs (Intel Xeon), summing to 15 min.", "BoltzTraP2, band interpolation and Boltzmann transport, 3 runs (12 atoms, 12 bands): from 30 s to 66 s (both of those: 1,105 irreducible k-points) on 4 vCPUs (AMD EPYC), summing to 2.6 min.", "BoltzTraP2, band interpolation and search for valleys (12 atoms, 12 bands, 476 irreducible k-points): 20 s on 4 vCPUs (AMD EPYC).", "Together these used 5.6 vCPU-hours."]}}